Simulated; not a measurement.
{"formula": "Ti5Au", "space_group": "Cmmm", "property": "orbital make-up of the electronic states", "method": {"name": "r²SCAN, with Löwdin's projections of the states", "program": "our DFT code", "known_error": "In our tests on 61 crystals, our DFT code and VASP agreed within 0.05 eV on a centre and 1 point on a share nine times in ten, but another choice of orbitals often changes a share by 10 to 60% of itself, and typically moves a centre by 0.1 eV, or by 0.3 for an early metal's d and 0.7 for a metal's p."}, "notes": ["Our DFT code projects the states on free atoms' orbitals, made orthogonal by Löwdin's method, and our own script averages over energy, so counts and shares are approximate.", "A shell's centre is the mean energy of the middle 80% of its filled states, over all its element's atoms, and its marks are the means around their 10% and 90% points. Its count includes its share of the bonds, so a formally empty shell has one too.", "Energies are from the Fermi level, and states are counted down to −12 eV, or −17 for Ti 3d. A shell may have gaps between its marks, so its centre is a mean and needn't be a level. Weight in a distant band can pull a mark far out, and the centre too.", "Densities of states are of both spins, and are converged to about 5%, except beside narrow peaks and in dips. Those at the Fermi level are averaged over about 0.1 eV, so beside a steep edge they take in its tail.", "The rest of the states lies in shells that aren't named, such as most elements' outer s, or in no orbital, as between the atoms. Most metals' empty p shells aren't projected on, so their neighbours' counts and shares take in part of that weight.", "These states are calculated without spin–orbit coupling, which would split Au 5d.", "The remaining notes are on the crystal's structure and ground state.", "r²SCAN can give a metal moments that are too large, or that the real one lacks, and can choose the wrong order."], "structure": {"cell": {"a": 4.164, "b": 11.919, "c": 4.138}, "sites": [["Ti", "2a", 0, 0, 0], ["Ti", "4i", 0, 0.3263, 0], ["Ti", "4j", 0, 0.1669, 0.5], ["Au", "2c", 0.5, 0, 0.5]], "relaxed_in": "r²SCAN", "starting_structure": "a calculated one from the Alexandria database"}, "values": {"filled_shells": {"Ti 3d": {"electrons_per_atom": 2.9, "centre_eV": -1.18, "lower_mark_eV": -3.4, "upper_mark_eV": -0.3}, "Au 5d": {"electrons_per_atom": 9.5, "centre_eV": -5.21, "lower_mark_eV": -5.5, "upper_mark_eV": -4.2}}, "states_at_the_fermi_level_per_eV_per_atom": 0.59, "mean_states_per_eV_per_atom_in_ranges_from_the_fermi_level": {"−1.5 to 0 eV": 1.33, "−0.3 to 0 eV": 0.93, "0 to 0.3 eV": 0.58, "0 to 1.5 eV": 1.26}, "shares_at_the_fermi_level_percent": {"Ti 3d": 78, "Au 5d": 2, "the rest": 20}, "states_at_the_fermi_level_per_eV_per_atom_of_its_element": {"Ti 3d": 0.55, "Au 5d": 0.07}}, "ground_state": {"method": "r²SCAN", "program": "our DFT code", "energy_above_hull_meV_per_atom": 69, "magnetic_order": "antiferromagnetic"}, "notes_on_the_results": {"notes": ["Within 1.5 eV of the Fermi level the density of states, per eV and atom and averaged over about 0.1 eV, is highest (1.82) at −0.75 eV. It stays above half of that from −1.33 to −0.12 eV. Within 1.5 eV of the Fermi level it is lowest (0.51) at +0.10 eV."]}, "run_times": {"this_property": ["Our DFT code, r²SCAN single point with density of states (12 atoms, 270 k-points, 1,584-point k-mesh for the density of states, spin-polarised): 1.9 min on 16 vCPUs (Intel Xeon)."]}}